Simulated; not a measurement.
{"formula": "Y0.738La0.262OF", "space_group": "P4/nmm", "property": "random alloy", "of": {"alloy": "Y1-xLaxOF", "x": 0.262}, "method": {"name": "r²SCAN on a special quasirandom cell of 126 atoms, at 0 K and without the entropy of mixing; the gap is HSE06's without spin–orbit coupling, self-consistent on one k-point, plus what a dense mesh adds in the end members, and with degenerate band edges averaged", "program": "The DFT code, and icet 4.0 for the arrangement"}, "notes": ["The distances are means over each shared site's 8 nearest atoms.", "Coordinates of k are in the reciprocal axes of the conventional cell."], "caution": "Some of these results are doubtful; see the notes after them.", "values": {"band_gap_eV": 6.28, "band_gap_with_spin_orbit_eV": 6.28, "gap_type": null, "bowing_at_this_x_eV": null, "end_members_gaps_in_this_structure_eV": {"YOF": 6.64, "LaOF": 6.37}, "mixing_energy_meV_per_atom": 17.0, "interaction_parameter_eV_per_shared_site": 0.264, "formation_energy_eV_per_atom": -4.167, "density_g_per_cm3": 5.36, "volume_Å3_per_atom": 14.14, "volume_above_vegards_law_percent": 0.7, "mean_nearest_neighbour_distances_Å": {"Y–O": 2.25, "Y–F": 2.52, "La–O": 2.36, "La–F": 2.59}}, "structure": {"origin_choice": 2, "cell": {"a": 3.907, "c": 5.561}, "sites": [[{"Y": 0.738, "La": 0.262}, "2c", 0.25, 0.25, 0.2111], ["O", "2a", 0.75, 0.25, 0], ["F", "2b", 0.75, 0.25, 0.5]], "relaxed_in": "r²SCAN", "starting_structure": "one between the relaxed YOF and LaOF, both begun in the structure of YOF, which is a calculated one from the Materials Project"}, "ground_state": {"method": "r²SCAN", "program": "dft", "energy_above_hull_meV_per_atom": 29}, "notes_on_the_results": {"notes": ["The conduction bottom has only 18% of its weight at Γ, unlike an end member's, so the gap counts as neither direct nor indirect. It may be narrower in a larger cell.", "The bowing has no value, since a band edge is unlike the end members'. Taken as they stand, the gaps would give 1.71 eV.", "That figure is of the gap from near k = (0.24, 0.24, 0.48) to Γ, which is 6.64 eV in YOF and 6.53 in LaOF.", "Among measured and predicted phases the hull is of YOF (R-3m) and LaOF (P4/nmm), and lies 12 meV per atom below the end members in this structure, from which the mixing energy is taken.", "The structure is the supercell's average, in YOF's symmetry, and the atoms lie up to 0.43 Å from its sites. A learned potential took the relaxation's first steps, and DFT finished it.", "The formation energy is relative to hcp Y (ferromagnetic in r²SCAN, unlike the real metal; the moments lower that metal by about 40 meV per Y atom), double hcp La, O₂ molecules and F₂ molecules."], "on_the_method": {"known_error": "In our tests on 19 crystals other than halides to which it gave over 6 eV, HSE06 missed the measured gap, mostly an edge of absorption, by 0.65 eV on average, and was usually too narrow."}}, "run_times": {"this_property": ["r²SCAN single point, 2 runs (6 atoms): 3 s (490 k-points) and 4 s (108 k-points, spin-polarised) on 4 vCPUs (AMD EPYC 9R45).", "r²SCAN relaxation (6 atoms, 108 k-points, 6 steps): 5 s on 4 vCPUs (Intel Xeon 6975P-C).", "r²SCAN single point with band energies, 2 runs (6 atoms, 108 k-points): 3 s (bands at 89 k-points) and 3 s (bands at 21 k-points) on 4 vCPUs (AMD EPYC 9R45).", "The learned potential PET-MAD, first guess at the structure, which DFT may not use (6 atoms): 18 s on 4 vCPUs (AMD EPYC).", "r²SCAN single point, 4 runs (6 atoms): from 8 s (392 k-points) to 12 s (96 k-points, spin-polarised) on 4 vCPUs (Intel Xeon), summing to 39 s.", "r²SCAN relaxation (6 atoms, 96 k-points, 5 steps): 7 s on 4 vCPUs (Intel Xeon).", "r²SCAN relaxation (126 atoms, 2×2×2 k-mesh, 8 steps): 3.3 min on 16 vCPUs (Intel Xeon).", "r²SCAN single point with band energies, 5 runs (6 atoms): from 6 s (96 k-points, bands at 80 k-points) to 8 s (96 k-points, bands at 22 k-points) on 4 vCPUs (Intel Xeon), summing to 34 s.", "r²SCAN single point with band energies (126 atoms, 1 k-point, bands at 13 k-points): 3.0 min on 16 vCPUs (Intel Xeon).", "The learned potential PET-MAD, relaxations of the shaken end members, with the choice of their supercell (126 atoms): 57 s on 4 vCPUs (AMD EPYC).", "HSE06 single point with band energies, 4 runs (6 atoms, bands at 8 k-points): from 9 s (64 k-points) to 24 s (21 k-points) on 16 vCPUs (Intel Xeon), summing to 57 s.", "icet and the learned potential PET-MAD, search for a special quasirandom structure, and its relaxation to start DFT from (126 atoms): 99 s on 4 vCPUs (AMD EPYC).", "r²SCAN+SOC single point with band energies, 2 runs (6 atoms, 21 k-points, bands at 8 k-points): 11 to 13 s each on 4 vCPUs (Intel Xeon).", "HSE06 single point with unfolded bands (126 atoms, 1 k-point, bands at 7 k-points): 2.8 h on 16 vCPUs (Intel Xeon).", "Together these used 48 vCPU-hours.", "Its runs, timed or not, include those on its pure end members."]}}